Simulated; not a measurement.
{"formula": "NdAl3(BO3)4", "space_group": "R32", "property": "infrared spectrum", "method": {"name": "r²SCAN, from the harmonic vibrations at Γ and the Born charges", "program": "our DFT code", "known_error": "In our tests of r²SCAN on 200 measured infrared and Raman lines of 41 crystals, half of the frequencies were within 1.6% and nine in ten within 7%, soft ones worst, but no intensity was compared with a measurement; none of those tests used our PAW files with 4f in the core."}, "notes": ["By symmetry, the optical modes are 7A1, seen in Raman spectra alone; 12A2, seen in infrared spectra alone; and 19E, seen in both Raman and infrared spectra.", "Only a few kinds of bond are examined in naming a mode's motion, so it may also stretch others.", "The lines are at their harmonic, transverse frequencies. Stability away from Γ wasn't calculated. Intensities are areas, averaged over directions and for a mole of the formula as it's written. A relative one has the largest as 100, and is null where symmetry forbids the line. Brackets give the direction of the field that is absorbed. Only the main shares of the kinetic energy are given.", "The remaining notes are on the crystal's structure and ground state.", "Nd is calculated as trivalent, with its 4f electrons held in the core, so their moment and levels are left out. Its PAW file is pslibrary's, regenerated with an added f projector that was set by agreement with VASP.", "The gap in r²SCAN is usually too narrow, but the 4f levels that are left out, above all Pr's and Tb's, can really lie inside a wide gap, and make the real one narrower still."], "caution": "Some of these results are doubtful; see the notes after them.", "structure": {"cell": {"a": 9.34, "c": 7.308}, "sites": [["Nd", "3a", 0, 0, 0], ["Al", "9d", 0.4437, 0, 0], ["B", "3b", 0, 0, 0.5], ["B", "9e", 0.5588, 0, 0.5], ["O", "9e", 0.1487, 0, 0.5], ["O", "9e", 0.4101, 0, 0.5], ["O", "18f", 0.0339, 0.8133, 0.1927]], "relaxed_in": "r²SCAN", "starting_structure": "a calculated one from the Materials Project"}, "values": {"infrared_active_lines": 31, "strongest_line_cm-1": 1230, "its_intensity_km_per_mol": 4055, "total_intensity_km_per_mol": 18122, "highest_polar_longitudinal_frequency_cm-1": 1472, "lines": [{"frequency_cm-1": 50, "symmetry": "A2 (∥ c)", "relative_intensity": 2, "raman_active": false, "kinetic_energy": "Nd 46%, O 43%"}, {"frequency_cm-1": 108, "symmetry": "E (⊥ c)", "relative_intensity": 4, "raman_active": true, "kinetic_energy": "Nd 55%, O 31%"}, {"frequency_cm-1": 217, "symmetry": "E (⊥ c)", "relative_intensity": 0, "raman_active": true, "kinetic_energy": "O 76%", "motion": "shifts BO₃ groups"}, {"frequency_cm-1": 218, "symmetry": "A2 (∥ c)", "relative_intensity": 0, "raman_active": false, "kinetic_energy": "O 92%", "motion": "turns BO₃ groups"}, {"frequency_cm-1": 253, "symmetry": "A1", "relative_intensity": null, "raman_active": true, "kinetic_energy": "O 64%, Al 22%", "motion": "shifts BO₃ groups"}, {"frequency_cm-1": 257, "symmetry": "E (⊥ c)", "relative_intensity": 0, "raman_active": true, "kinetic_energy": "O 72%, Al 19%"}, {"frequency_cm-1": 260, "symmetry": "A2 (∥ c)", "relative_intensity": 0, "raman_active": false, "kinetic_energy": "O 79%", "motion": "turns BO₃ groups"}, {"frequency_cm-1": 291, "symmetry": "A2 (∥ c)", "relative_intensity": 10, "raman_active": false, "kinetic_energy": "Al 62%, O 29%"}, {"frequency_cm-1": 302, "symmetry": "E (⊥ c)", "relative_intensity": 0, "raman_active": true, "kinetic_energy": "O 70%, Al 19%", "motion": "turns BO₃ groups"}, {"frequency_cm-1": 334, "symmetry": "E (⊥ c)", "relative_intensity": 7, "raman_active": true, "kinetic_energy": "O 82%", "motion": "turns BO₃ groups"}, {"frequency_cm-1": 338, "symmetry": "A2 (∥ c)", "relative_intensity": 0, "raman_active": false, "kinetic_energy": "O 72%"}, {"frequency_cm-1": 371, "symmetry": "E (⊥ c)", "relative_intensity": 13, "raman_active": true, "kinetic_energy": "O 57%, Al 39%"}, {"frequency_cm-1": 379, "symmetry": "A1", "relative_intensity": null, "raman_active": true, "kinetic_energy": "O 59%, Al 39%"}, {"frequency_cm-1": 382, "symmetry": "A2 (∥ c)", "relative_intensity": 16, "raman_active": false, "kinetic_energy": "O 52%, Al 35%"}, {"frequency_cm-1": 411, "symmetry": "E (⊥ c)", "relative_intensity": 9, "raman_active": true, "kinetic_energy": "O 55%, Al 30%"}, {"frequency_cm-1": 418, "symmetry": "E (⊥ c)", "relative_intensity": 0, "raman_active": true, "kinetic_energy": "O 89%", "motion": "turns BO₃ groups"}, {"frequency_cm-1": 440, "symmetry": "A2 (∥ c)", "relative_intensity": 7, "raman_active": false, "kinetic_energy": "O 69%, Al 17%", "motion": "stretches Al–O"}, {"frequency_cm-1": 468, "symmetry": "E (⊥ c)", "relative_intensity": 13, "raman_active": true, "kinetic_energy": "O 56%, Al 33%", "motion": "stretches Al–O"}, {"frequency_cm-1": 472, "symmetry": "A2 (∥ c)", "relative_intensity": 6, "raman_active": false, "kinetic_energy": "O 57%, Al 30%", "motion": "stretches Al–O"}, {"frequency_cm-1": 476, "symmetry": "E (⊥ c)", "relative_intensity": 63, "raman_active": true, "kinetic_energy": "Al 48%, O 45%", "motion": "stretches Al–O"}, {"frequency_cm-1": 531, "symmetry": "E (⊥ c)", "relative_intensity": 21, "raman_active": true, "kinetic_energy": "O 56%, Al 42%", "motion": "stretches Al–O"}, {"frequency_cm-1": 556, "symmetry": "A1", "relative_intensity": null, "raman_active": true, "kinetic_energy": "O 59%, Al 35%", "motion": "stretches Al–O"}, {"frequency_cm-1": 610, "symmetry": "E (⊥ c)", "relative_intensity": 0, "raman_active": true, "kinetic_energy": "O 84%", "motion": "bends BO₃ groups"}, {"frequency_cm-1": 662, "symmetry": "A2 (∥ c)", "relative_intensity": 2, "raman_active": false, "kinetic_energy": "O 68%, B 26%", "motion": "bends BO₃ groups"}, {"frequency_cm-1": 667, "symmetry": "E (⊥ c)", "relative_intensity": 0, "raman_active": true, "kinetic_energy": "O 81%, B 16%", "motion": "bends BO₃ groups"}, {"frequency_cm-1": 674, "symmetry": "A1", "relative_intensity": null, "raman_active": true, "kinetic_energy": "O 92%", "motion": "bends BO₃ groups"}, {"frequency_cm-1": 688, "symmetry": "A2 (∥ c)", "relative_intensity": 32, "raman_active": false, "kinetic_energy": "B 59%, O 39%", "motion": "bends BO₃ groups"}, {"frequency_cm-1": 698, "symmetry": "E (⊥ c)", "relative_intensity": 2, "raman_active": true, "kinetic_energy": "O 74%, B 22%", "motion": "bends BO₃ groups"}, {"frequency_cm-1": 760, "symmetry": "E (⊥ c)", "relative_intensity": 6, "raman_active": true, "kinetic_energy": "B 51%, O 47%", "motion": "bends BO₃ groups"}, {"frequency_cm-1": 775, "symmetry": "A2 (∥ c)", "relative_intensity": 9, "raman_active": false, "kinetic_energy": "B 68%, O 31%", "motion": "bends BO₃ groups"}, {"frequency_cm-1": 949, "symmetry": "A1", "relative_intensity": null, "raman_active": true, "kinetic_energy": "O 98%", "motion": "stretches B–O symmetrically"}, {"frequency_cm-1": 990, "symmetry": "E (⊥ c)", "relative_intensity": 4, "raman_active": true, "kinetic_energy": "O 97%", "motion": "stretches B–O symmetrically"}, {"frequency_cm-1": 1023, "symmetry": "A1", "relative_intensity": null, "raman_active": true, "kinetic_energy": "O 99%", "motion": "stretches B–O symmetrically"}, {"frequency_cm-1": 1230, "symmetry": "E (⊥ c)", "relative_intensity": 100, "raman_active": true, "kinetic_energy": "B 73%, O 26%", "motion": "stretches B–O antisymmetrically"}, {"frequency_cm-1": 1270, "symmetry": "E (⊥ c)", "relative_intensity": 31, "raman_active": true, "kinetic_energy": "B 68%, O 32%", "motion": "stretches B–O antisymmetrically"}, {"frequency_cm-1": 1277, "symmetry": "A1", "relative_intensity": null, "raman_active": true, "kinetic_energy": "B 72%, O 28%", "motion": "stretches B–O antisymmetrically"}, {"frequency_cm-1": 1350, "symmetry": "A2 (∥ c)", "relative_intensity": 0, "raman_active": false, "kinetic_energy": "B 72%, O 27%", "motion": "stretches B–O antisymmetrically"}, {"frequency_cm-1": 1367, "symmetry": "E (⊥ c)", "relative_intensity": 88, "raman_active": true, "kinetic_energy": "B 72%, O 27%", "motion": "stretches B–O antisymmetrically"}]}, "ground_state": {"method": "r²SCAN", "program": "our DFT code", "energy_above_hull_meV_per_atom": 0, "magnetic_order_without_4f_moments": "none"}, "notes_on_the_results": {"notes": ["The second strongest line, at 1367 cm⁻¹, is 88% as strong as the strongest, so a small error could make them change places.", "The Born charges, as means over directions and each element's atoms, are 3.93 for Nd, 3.23 for Al, 2.22 for B and −1.88 for O. A line's dipole needn't follow from the mean Born charges, since their principal values run from 1.09 to 3.00 for B and from −2.61 to −1.20 for O."]}, "run_times": {"this_property": ["Our DFT code, r²SCAN DFPT Γ-point phonons, permittivity and Born charges with their ground state (20 atoms, 4×4×4 k-mesh): 4.8 min on 16 vCPUs (Intel Xeon)."]}}